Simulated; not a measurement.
{"formula": "Mg3NbPt4", "space_group": "P4/mmm", "property": "electric field gradients and quadrupole couplings", "method": {"name": "r²SCAN", "program": "dft", "known_error": "These runs use's own PAW data, which differ from the ground state's."}, "notes": ["The gradients are for atoms at rest. Vzz is the tensor's principal value of largest size. A coupling is the size of eQVzz/h, for the isotope's tabulated quadrupole moment Q (Stone, IAEA, INDC(NDS)-0833, 2021). A site's number counts its element's sites in the structure's order.", "Spin–orbit coupling is left out, which can move the gradients at and beside Pt. In our tests it moved some heavy elements' by next to nothing, and Bi's in Bi₂Se₃ by over half."], "caution": "Some of these results are doubtful; see the notes after them.", "structure": {"cell": {"a": 2.915, "c": 14.735}, "sites": [["Mg", "1a", 0, 0, 0], ["Mg", "2g", 0, 0, 0.2425], ["Nb", "1b", 0, 0, 0.5], ["Pt", "2h", 0.5, 0.5, 0.1217], ["Pt", "2h", 0.5, 0.5, 0.3701]], "relaxed_in": "r²SCAN", "starting_structure": "a calculated one from the Alexandria database"}, "values": {"sites": {"Mg1": {"Vzz_1e21_V_per_m2": -0.69, "asymmetry": 0.0, "isotope": "25Mg", "quadrupole_coupling_size_MHz": 3.32, "highest_NQR_line_MHz": 0.997}, "Mg2": {"Vzz_1e21_V_per_m2": -0.41, "asymmetry": 0.0, "isotope": "25Mg", "quadrupole_coupling_size_MHz": 1.98, "highest_NQR_line_MHz": 0.594}, "Nb": {"Vzz_1e21_V_per_m2": 0.44, "asymmetry": 0.0, "isotope": "93Nb", "quadrupole_coupling_size_MHz": 3.43, "highest_NQR_line_MHz": 0.571}, "Pt1": {"Vzz_1e21_V_per_m2": 20.3, "asymmetry": 0.0, "Vzz_axis": "along c"}, "Pt2": {"Vzz_1e21_V_per_m2": 2.22, "asymmetry": 0.0, "Vzz_axis": "along c"}}}, "ground_state": {"method": "r²SCAN", "program": "dft", "energy_above_hull_meV_per_atom": 15, "magnetic_order": "none"}, "notes_on_the_results": {"notes": ["At Pt2, a coarser mesh of k-points changes the gradient by 15%.", "By Löwdin's projections in the DFT code, Pt1's d orbitals hold 9.40 electrons, and dxy + dx²−y² − (dxz + dyz)/2 − dz² is −0.08, with z along the axis of Vzz; Pt2's d orbitals hold 9.08 electrons, and dxy + dx²−y² − (dxz + dyz)/2 − dz² is −0.07, with z along the axis of Vzz. These counts move charge from anions to cations, so they compare only between sites with like neighbours, and to about 0.03 electron. A positive imbalance makes Vzz more positive, but uneven p orbitals, which aren't counted, often outweigh it.", "The gradient at Pt1 and Pt2 is what is left of large parts that cancel.", "At Mg1, Mg2 and Nb, a coarser mesh of k-points may change the gradient by up to a quarter, or by 0.04 × 10²¹ V/m² where it is small.", "We haven't compared a gradient at Pt1 and Pt2 with measurement, so the known error doesn't cover it."]}, "run_times": {"this_property": ["r²SCAN single point with electric field gradients (8 atoms, 3,136 k-points): 67 s on 4 vCPUs (Intel Xeon).", "r²SCAN single point with electric field gradients on a coarser k-mesh as a check (8 atoms, 1,452 k-points): 85 s on 4 vCPUs (Intel Xeon).", "r²SCAN single point (8 atoms, 676 k-points): 22 s on 4 vCPUs (AMD EPYC).", "Together these used 12 vCPU-minutes."]}}